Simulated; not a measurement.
{"formula": "AgCuS", "space_group": "Pnma", "property": "surface energy and band edges", "of": {"face": "(0 0 1)", "termination": "S, with Ag at 0.86 Å beneath it as cut"}, "method": {"name": "r²SCAN on a slab, with HSE06 for the band edges that are marked so", "program": "dft", "known_error": "In our tests on ten faces, ionisation energies were on average 0.4 eV off in HSE06 and 0.8 in r²SCAN, and up to 1.1 and 1.7 too low (MgO), and seven faces' affinities 0.3 and 0.4 eV off on average, and up to 0.9 and 1.2; the surface energy is untested."}, "notes": ["The slab is bare and stoichiometric. A learned potential (PET-OMat) chose its cut and starting positions, from which r²SCAN relaxed it, with its middle held. A reconstruction may have been missed.", "The remaining notes are on the crystal's structure and ground state.", "A measured crystal that otherwise matches it is reported with a distortion to a lower symmetry, which the calculated one lacks.", "r²SCAN puts Cu's and Ag's filled d levels too high, so such a compound's gap is typically 0.6 to 1.1 eV too narrow, and can close."], "values": {"surface_energy_J_per_m2": 0.45, "ionisation_energy_eV": 5.24, "electron_affinity_eV": 4.59, "ionisation_energy_hse06_eV": 5.88, "electron_affinity_hse06_eV": 4.65, "gap_at_face_eV": 0.65, "tensile_surface_stress_averaged_over_directions_N_per_m": -0.4, "outer_atoms_move_out_from_slab_middle_A": {"S": 0.1}}, "structure": {"cell": {"a": 8.156, "b": 3.98, "c": 6.577}, "sites": [["Ag", "4c", 0.0127, 0.25, 0.1787], ["Cu", "4c", 0.24, 0.25, 0.8015], ["S", "4c", 0.2268, 0.25, 0.4519]], "relaxed_in": "r²SCAN", "starting_structure": "a measured one from the Crystallography Open Database", "slab": {"atoms": 36, "thickness_A": 19.7, "surface_cell": {"a": 3.98, "b": 8.16, "gamma": 90.0}}}, "ground_state": {"method": "r²SCAN", "program": "dft", "energy_above_hull_meV_per_atom": 17, "magnetic_order": "none"}, "notes_on_the_results": {"notes": ["The cut breaks 6.2 Cu–S (2.30 Å) bonds per nm², besides 6.2 Ag–Ag (3.09 Å) and 6.2 Ag–Cu (3.10 Å) contacts, for the two new faces together.", "Another cut of this face gives 0.46 J/m².", "The remaining notes are on the crystal's structure and ground state.", "The crystal's relaxation began in space group Pmc2_1 with 12 atoms in the primitive cell, and ended within 0.03 Å of the higher symmetry of space group Pnma."]}, "run_times": {"this_property": ["The learned potential PET-OMat, first guess at the structure, which DFT may not use (12 atoms): 6 s on 4 vCPUs (AMD EPYC).", "The learned potential PET-OMat, screening and relaxations of candidate slabs, 3 runs (at most 128 atoms): from 44 s (1 face) to 5.0 min (14 faces) on 16 vCPUs, summing to 6.7 min.", "r²SCAN relaxation in a fixed cell, 8 runs (cell with vacuum): from 22 s (24 atoms, 18 k-points, 4 steps) to 3.0 min (60 atoms, 12 k-points, 6 steps) on 16 vCPUs (Intel Xeon), summing to 9.0 min.", "r²SCAN single point, 8 runs (cell with vacuum): from 15 s (36 atoms, 6 k-points) to 91 s (60 atoms, 20 k-points) on 16 vCPUs (Intel Xeon), summing to 6.4 min.", "r²SCAN single point, 7 runs: from 23 s (12 atoms, 180 k-points) to 54 s (24 atoms, 32 k-points, cell with vacuum) on 4 vCPUs (Intel Xeon), summing to 4.0 min.", "r²SCAN single point with band energies, 4 runs (cell with vacuum): from 69 s (36 atoms, 32 k-points, bands at 26 k-points) to 5.0 min (60 atoms, 20 k-points, bands at 17 k-points) on 16 vCPUs (Intel Xeon), summing to 10 min.", "r²SCAN single point with band energies, 2 runs (12 atoms, bands at 1 k-point): 11 s (72 k-points) and 15 s (108 k-points) on 4 vCPUs (Intel Xeon).", "HSE06 single point with band energies (12 atoms, 72 k-points, bands at 2 k-points): 34 s on 16 vCPUs (AMD EPYC).", "HSE06 single point, 4 runs (cell with vacuum): from 93 s (24 atoms, 10 k-points) to 2.9 min (36 atoms, 6 k-points) on 16 vCPUs (Intel Xeon), summing to 8.8 min.", "Together these used 11 vCPU-hours.", "These runs were for 4 cuts of its faces together."]}}